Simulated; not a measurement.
{"formula": "PdSbSe", "space_group": "P2_13", "property": "vacancy", "of": {"defect": "Sb vacancy", "charge": 0}, "method": {"name": "r²SCAN supercell, relaxed in a fixed cell", "program": "dft", "known_error": "In 25 pure metals the vacancy's energy was 0.3 eV from the measured one on average and up to 1.1 eV off; no alloy or metallic compound was checked, and of magnetic compounds only two oxides, whose O vacancies were 0.3 and 0.9 eV too high."}, "notes": ["It is in a supercell of 48 atoms that repeats every 11.1 Å.", "In the compound the chemical potential of Sb is at most its element's, and wherever it is lower, the vacancy costs less by as much.", "The values leave out spin–orbit coupling."], "caution": "Some of these results are doubtful; see the notes after them.", "structure": {"cell": {"a": 6.389}, "sites": [["Pd", "4a", 0.2515, 0.2515, 0.2515], ["Sb", "4a", 0.6283, 0.6283, 0.6283], ["Se", "4a", 0.8675, 0.8675, 0.8675]], "relaxed_in": "r²SCAN", "starting_structure": "a measured one from the Crystallography Open Database"}, "values": {"formation_energy_with_its_atom_put_in_its_element_eV": 1.74, "the_same_with_no_atom_moved_eV": 2.03, "element_as": "rhombohedral Sb (space group R-3m)", "change_of_net_moment_muB": 0.0}, "ground_state": {"method": "r²SCAN", "program": "dft", "energy_above_hull_meV_per_atom": 0, "magnetic_order": "none"}, "notes_on_the_results": {"notes": ["The energy with no atom moved is rough, since it adds the gain by relaxing as found on the relaxation's coarser k-points.", "Relaxing moves the nearest atoms: 1 Se by 0.15 Å inwards; 3 Pd by 0.13 Å outwards.", "The final run's finer k-points lowered the vacancy's energy by 0.09 eV, which is included. A learned potential (PET-OMat) gave DFT its first guess, and found no other low minimum by pushing the atoms around this vacancy."]}, "run_times": {"this_property": ["The learned potential PET-OMat, relaxations of a supercell with a vacancy (47 atoms, 1 defect position): 43 s on 16 vCPUs (AMD EPYC).", "r²SCAN relaxation in a fixed cell, 2 runs (3×3×3 k-mesh, 4 steps): 39 s (48 atoms) and 40 s (47 atoms) on 16 vCPUs (AMD EPYC).", "r²SCAN single point, 5 runs: from 17 s (12 atoms, 864 k-points) to 2.4 min (47 atoms, 6×6×6 k-mesh) on 16 vCPUs (AMD EPYC), summing to 5.3 min.", "r²SCAN single point (12 atoms, 108 k-points): 11 s on 4 vCPUs (AMD EPYC).", "Together these used 2.0 vCPU-hours.", "Its runs, timed or not, include those on the perfect crystal, but not any shared ones behind its element's energy."]}}